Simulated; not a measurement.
{"formula": "Y3RhIr2Al2Sn", "space_group": "Amm2", "property": "relaxed structure and formation energy", "method": {"name": "r²SCAN", "program": "our DFT code", "known_error": "On alloys and other crystals with few anions or none in our tests, it missed measured formation enthalpies by 0.05 eV per atom and volumes by 1.5% on average. Its competing phases and elements may have used any of our builds. Put on one zero, their energies agreed within 0.13 meV per atom in nine of ten, but about one magnetic run in fifty ended in another state."}, "notes": ["A learned potential took the relaxation's first steps, and DFT finished it. No distortion of lower symmetry was looked for, except any that an order of spins or orbitals brings, so the crystal may be unstable against one.", "The values with spin–orbit coupling rest on a further run, with no atom moved. All the others leave it out. In our tests on six compounds, our DFT code and VASP differed by 0.01 eV per atom on average in the coupling's effect on the formation energy.", "The hull is built from a list of measured and predicted phases of these elements, in the same method. Most of those were relaxed by a learned potential and then loosely by DFT, which in a few left the potential's cell as it was.", "In our tests the cohesive energies of 22 transition metals missed by 0.4 eV per atom on average, and a compound carries its elements' errors in proportion.", "The states at the Fermi level are averaged over about 0.1 eV.", "A label such as Y1 counts that element's sites, in the structure's order.", "Our list of phases has no other structure of this formula, so none was compared.", "r²SCAN puts grey tin, the reference for Sn, about 0.1 eV per atom too far below white tin, the metal (against the real difference in Mehl et al., arXiv:2010.07168). So a metal's formation energy can be about 0.1 eV too high for each Sn atom, as our fit to measured intermetallics also finds, with a wide scatter. That changes its energy above the hull only where elemental Sn is a competing phase."], "values": {"formation_energy_eV_per_atom": -0.933, "energy_above_hull_meV_per_atom": 76, "cohesive_energy_eV_per_atom": 5.65, "band_gap_eV": 0.0, "states_at_fermi_level_per_eV_per_atom": 0.57, "unenhanced_sommerfeld_coefficient_mJ_per_K2_per_mol_of_atoms": 1.34, "density_g_per_cm3": 8.66, "volume_Å3_per_atom": 19.74, "magnetic_order": "none", "formation_energy_with_spin_orbit_eV_per_atom": -0.921, "band_gap_with_spin_orbit_eV": 0.0, "states_at_fermi_level_with_spin_orbit_per_eV_per_atom": 0.59, "dimensions_of_bonding": 3, "is_polar": true, "nearest_neighbours_Å": {"Rh–Al": 2.63, "Ir–Al": 2.7, "Rh–Sn": 2.74, "Y–Rh": 2.84, "Y–Ir": 2.89}, "neighbours": {"Y1": "1 Rh at 2.84 Å, 4 Ir at 2.99 Å, 2 Sn at 3.19 Å and 4 Al at 3.23 Å", "Y2": "4 Ir (2 at 2.89 and 2 at 2.97 Å), 1 Rh at 3.01 Å, 4 Al (2 at 3.15 and 2 at 3.31 Å) and 2 Sn at 3.26 Å", "Rh": "4 Al at 2.63 Å, 2 Sn at 2.74 Å and 3 Y (1 at 2.84 and 2 at 3.01 Å)", "Ir": "2 Al at 2.70 and 2.72 Å, 1 Sn at 2.84 Å and 6 Y (2 at 2.89, 2 at 2.97 and 2 at 2.99 Å)", "Al": "2 Rh at 2.63 Å, 2 Ir at 2.70 and 2.72 Å, 1 Al at 2.97 Å, 1 Sn at 3.04 Å and 6 Y (2 at 3.15, 2 at 3.23 and 2 at 3.31 Å)", "Sn": "2 Rh at 2.74 Å, 2 Ir at 2.84 Å, 2 Al at 3.04 Å and 6 Y (2 at 3.19 and 4 at 3.26 Å)"}, "shortest_distances_of_other_pairs_Å": {"Y–Y": 3.7}, "lowest_mixture_of_other_formulas": [{"formula": "Y2Ir2Al", "space_group": "Immm", "share_of_atoms": 0.494, "formation_energy_eV_per_atom": -0.998, "structure_is_from": "OQMD"}, {"formula": "Y5Sn4", "space_group": "Pnma", "share_of_atoms": 0.222, "formation_energy_eV_per_atom": -0.891, "structure_is_from": "the Materials Project"}, {"formula": "RhAl", "space_group": "Pm-3m", "share_of_atoms": 0.181, "formation_energy_eV_per_atom": -1.167, "structure_is_from": "the Materials Project"}, {"formula": "RhIrAl2", "space_group": "Fm-3m", "share_of_atoms": 0.066, "formation_energy_eV_per_atom": -1.107, "structure_is_from": "the Materials Project"}, {"formula": "Y3RhIr2Sn3", "space_group": "P-62m", "share_of_atoms": 0.037, "formation_energy_eV_per_atom": -0.932, "structure_is_from": "OQMD"}], "energy_above_that_mixture_meV_per_atom": 76}, "structure": {"cell": {"a": 4.034, "b": 12.307, "c": 7.157}, "sites": [["Y", "2a", 0, 0, 0], ["Y", "4d", 0, 0.2074, 0.3804], ["Rh", "2a", 0, 0, 0.6038], ["Ir", "4e", 0.5, 0.1724, 0.0818], ["Al", "4e", 0.5, 0.1207, 0.7151], ["Sn", "2b", 0.5, 0, 0.3452]], "relaxed_in": "r²SCAN", "before_relaxation": {"source": "a calculated one from the Open Quantum Materials Database", "space_group": "Amm2", "cell": {"a": 4.005, "b": 12.425, "c": 7.255}, "sites": [["Y", "2a", 0, 0, 0], ["Y", "4d", 0, 0.2072, 0.382], ["Rh", "2a", 0, 0, 0.6068], ["Ir", "4e", 0.5, 0.1716, 0.083], ["Al", "4e", 0.5, 0.1228, 0.7169], ["Sn", "2b", 0.5, 0, 0.3458]]}}, "notes_on_the_results": {"notes": ["The formation energy is relative to hcp Y (ferromagnetic in r²SCAN, unlike the real metal; the moments lower that metal by about 40 meV per Y atom), fcc Rh, fcc Ir, fcc Al and grey Sn.", "No lower state came from starting with parallel or opposed spins."]}, "run_times": {"relaxation_and_ground_state": ["The learned potential PET-MAD, first guess at the structure, which DFT may not use (9 atoms): 10 s on 4 vCPUs (AMD EPYC).", "Our DFT code, r²SCAN single point, 9 runs (9 atoms): from 14 s (180 k-points, light settings) to 32 s (480 k-points) on 4 vCPUs (AMD EPYC), summing to 3.3 min.", "Our DFT code, r²SCAN single point, 3 runs (18 atoms, spin-polarised, light settings): from 19 s (90 k-points) to 20 s (5×5×5 k-mesh) on 16 vCPUs (AMD EPYC), summing to 58 s.", "Our DFT code, r²SCAN relaxation, 2 runs (9 atoms): 13 s (224 k-points, 5 steps) and 37 s (480 k-points, 10 steps) on 16 vCPUs (AMD EPYC).", "Our DFT code, r²SCAN single point with band energies (9 atoms, 240 k-points, bands at 198 k-points): 16 s on 16 vCPUs (AMD EPYC).", "Our DFT code, r²SCAN single point with density of states (9 atoms, 96 k-points, 768-point k-mesh for the density of states): 23 s on 4 vCPUs (AMD EPYC).", "Our DFT code, r²SCAN+SOC single point with density of states (9 atoms, 96 k-points, 768-point k-mesh for the density of states): 36 s on 16 vCPUs (AMD EPYC).", "Together these used 58 vCPU-minutes."]}}